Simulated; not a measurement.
{"formula": "Na2SiO3", "space_group": "Cmc2_1", "property": "Seebeck coefficient against doping and temperature", "of": {"carriers": "electrons"}, "method": {"name": "Boltzmann equation at a constant relaxation time, on HSE06's bands with spin–orbit coupling, as our own script fitted them to its levels and r²SCAN's", "program": "The DFT code and BoltzTraP2 26.3.1", "known_error": "In our only tests with gaps over 1 eV in r²SCAN, on three oxides and TiCoSb, whose gaps reach 2.2 eV, it fell short of all 14 measured coefficients, typically by a third."}, "notes": ["BoltzTraP2 interpolated the bands from 135 k-points that symmetry leaves distinct, and misses further points near the edges by about 2 meV.", "Each mass is that of one parabolic band with as many electrons and the same conductivity or Seebeck coefficient.", "The values without an axis are for grains of all orientations side by side.", "While one sign of carrier conducts, the coefficient depends on how the relaxation time changes with energy, and not on its length. The second set of values has scattering in proportion to the density of states, which in doped crystals missed measurements by more, nearly always falling short, and sometimes had the wrong sign.", "The highest power factor is sought among the dopings of 10¹⁷ to 10²¹ per cm³ that give the coefficient the carriers' own sign, and leave the Fermi level within 0.5 eV of the gap.", "Doping only moves the Fermi level in the static crystal's bands, which is crude at 10²¹ per cm³. Phonon drag and polarons are left out, and whether the crystal can be so doped or so heated isn't calculated.", "The remaining notes are on the crystal's structure and ground state.", "The gap in r²SCAN is typically 20 to 30% too narrow, by our tests."], "caution": "Some of these results are doubtful; see the notes after them.", "structure": {"cell": {"a": 10.514, "b": 6.064, "c": 4.795}, "sites": [["Na", "8b", 0.1654, 0.1616, 0], ["Si", "4a", 0, 0.3418, 0.4611], ["O", "4a", 0, 0.4138, 0.1223], ["O", "8b", 0.1299, 0.2116, 0.5179]], "relaxed_in": "r²SCAN", "starting_structure": "a measured one from the Crystallography Open Database"}, "values": {"net_doping_per_cm3": [1e+18, 1e+19, 1e+20, 1e+21], "seebeck_coefficient_microvolt_per_K": {"300 K": [-398, -208, -66, null], "600 K": [-488, -293, -120, null], "900 K": [-541, -344, -161, null]}, "seebeck_coefficient_with_scattering_by_density_of_states_microvolt_per_K": {"300 K": [-349, -166, -43, null], "600 K": [-440, -247, -86, null], "900 K": [-493, -297, -121, null]}, "seebeck_coefficient_by_axis_microvolt_per_K": {"a": {"300 K": [-398, -208, -66, null], "600 K": [-488, -293, -120, null], "900 K": [-541, -344, -161, null]}, "b": {"300 K": [-398, -207, -66, null], "600 K": [-488, -293, -120, null], "900 K": [-542, -345, -162, null]}, "c": {"300 K": [-398, -208, -66, null], "600 K": [-488, -292, -120, null], "900 K": [-541, -344, -161, null]}}, "conductivity_over_relaxation_time_1e18_per_ohm_m_s": {"300 K": [0.058, 0.58, 5.6, null], "600 K": [0.057, 0.57, 5.6, null], "900 K": [0.056, 0.56, 5.5, null]}, "conductivity_over_relaxation_time_by_axis_1e18_per_ohm_m_s": {"a": {"300 K": [0.057, 0.57, 5.5, null], "600 K": [0.056, 0.56, 5.5, null], "900 K": [0.055, 0.55, 5.4, null]}, "b": {"300 K": [0.06, 0.6, 5.8, null], "600 K": [0.059, 0.58, 5.7, null], "900 K": [0.058, 0.57, 5.6, null]}, "c": {"300 K": [0.058, 0.58, 5.6, null], "600 K": [0.057, 0.57, 5.5, null], "900 K": [0.056, 0.56, 5.4, null]}}, "fermi_level_above_the_conduction_band_bottom_eV": {"300 K": [-0.05, 0.02, 0.16, null], "600 K": [-0.16, -0.04, 0.15, null], "900 K": [-0.29, -0.11, 0.12, null]}, "conductivity_mass_in_electron_masses": {"300 K": [0.48, 0.48, 0.5, null], "600 K": [0.49, 0.49, 0.51, null], "900 K": [0.5, 0.5, 0.51, null]}, "seebeck_mass_in_electron_masses": {"300 K": [0.48, 0.48, 0.48, null], "600 K": [0.48, 0.48, 0.49, null], "900 K": [0.48, 0.48, 0.49, null]}, "highest_power_factor_over_relaxation_time_1e10_W_per_m_K2_s": {"300 K": 2.9, "600 K": 8.1, "900 K": 15}, "doping_at_that_power_factor_per_cm3": {"300 K": 3e+19, "600 K": 8e+19, "900 K": 1e+20}, "seebeck_coefficient_at_that_power_factor_microvolt_per_K": {"300 K": -128, "600 K": -132, "900 K": -135}, "gap_of_these_bands_eV": 5.75}, "ground_state": {"method": "r²SCAN", "program": "dft", "energy_above_hull_meV_per_atom": 0, "magnetic_order": "none"}, "notes_on_the_results": {"notes": ["The bands are r²SCAN's, corrected by a fit to HSE06's own levels at 49 k-points. Near the edges the fit misses a point that is left out of it by about 1 meV, on average.", "The bands have a gap of 5.75 eV, against a gap of 4.64 eV in r²SCAN with spin–orbit coupling.", "Within 0.3 eV of their bottom, the conduction bands have minima at Γ (one valley).", "A null Seebeck coefficient at one doping is where the Fermi level would lie over 0.5 eV beyond the gap, which wasn't calculated."]}, "run_times": {"this_property": ["r²SCAN+SOC single point with band energies, 5 runs (12 atoms, 72 k-points): from 8 s (bands at 14 k-points) to 17 s (bands at 103 k-points) on 16 vCPUs (AMD EPYC), summing to 56 s.", "Gaussian-process model of a hybrid's correction to the bands, 3 runs: 1 to 2 s each on 4 vCPUs (AMD EPYC), summing to 5 s.", "HSE06+SOC single point with band energies, 2 runs (12 atoms, 36 k-points, light settings): 87 s (bands at 21 k-points) and 96 s (bands at 16 k-points) on 16 vCPUs (AMD EPYC).", "BoltzTraP2, band interpolation and Boltzmann transport (12 atoms, 14 bands, 135 irreducible k-points): 10 s on 4 vCPUs (AMD EPYC).", "BoltzTraP2, band interpolation and search for valleys (12 atoms, 14 bands, 135 irreducible k-points): 4 s on 4 vCPUs (AMD EPYC).", "Together these used 65 vCPU-minutes."]}}